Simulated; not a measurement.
{"formula": "Eu2O2(SO4)", "space_group": "C2/c", "property": "sound speeds, the Debye temperature, and rough estimates of the thermal conductivity", "method": {"name": "Christoffel's equation for sound, starting from the crystal as relaxed in vdW-DF2", "program": "VASP 6.6.1", "in_general": "The elastic constants, from strained cells in the ground state's own method, give the speeds and the Debye temperature. Cahill's model gives the conductivity of a glass, and Slack's formula a rough one for the crystal, with no scattering calculated and the anharmonicity guessed from Poisson's ratio. In our test on 51 measured crystals, with r²SCAN's elastic constants, Slack's was typically off by a factor of 2.6, either way. The ground state's own program gives the stresses. Our own scripts fit the elastic constants to them, and apply the published formulas.", "caveats": ["The ground state's runs didn't search the filling of the open d or f shell, so a state of lower energy, perhaps with a gap, may have been missed."]}, "structure": {"cell": {"a": 14.143, "b": 4.297, "c": 8.367, "beta": 107.63}, "sites": [["Eu", "8f", 0.1675, 0.0098, 0.083], ["S", "4e", 0, 0.4459, 0.25], ["O", "8f", 0.0006, 0.2379, 0.3966], ["O", "8f", 0.0919, 0.3586, 0.7959], ["O", "8f", 0.2459, 0.4817, 0.6229]], "relaxed_in": "vdW-DF2", "starting_structure": "a measured one from the Crystallography Open Database"}, "values": {"longitudinal_sound_speed_of_a_polycrystal_in_km/s": null, "shear_sound_speed_of_a_polycrystal_in_km/s": null, "Debye_mean_of_the_sound_speeds_in_km/s": null, "highest_sound_speed_in_any_direction_in_km/s": null, "lowest_sound_speed_in_any_direction_in_km/s": null, "acoustic_impedance_of_a_polycrystal_in_MRayl": null, "Debye_temperature_from_the_elastic_constants_in_K": null, "least_lattice_thermal_conductivity_at_300_K_by_Cahill's_model_in_W/(m_K)": null, "lattice_thermal_conductivity_at_300_K_by_Slack's_formula_in_W/(m_K)": null}, "notes_on_the_results": {"notes": ["Sound, from the elastic constants by VASP's vdW-DF2: not settled, since a strained cell's calculation failed."]}, "run_times": {"this_calculation": ["The learned potential PET-OMat, finite-difference Hessian to precondition DFT's relaxation, 8 runs (18 atoms): 10 to 14 s each on 4 vCPUs (AMD EPYC), summing to 1.7 min.", "VASP, vdW-DF2 relaxation in a fixed cell for the elastic constants, 4 runs (18 atoms, 864 k-points, spin-polarised): from 3.6 h (5 steps) to 4.0 h (4 steps) on 32 vCPUs, summing to 15 h.", "VASP, vdW-DF2 relaxation in a fixed cell for the elastic constants, unfinished (18 atoms, 864 k-points, spin-polarised): 5.0 h on 32 vCPUs (AMD EPYC).", "Together these used 652 vCPU-hours."]}}